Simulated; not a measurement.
{"series": "Exchange of H in TiH4 with a co-reactant, in the gas", "what_changes": "the co-reactant", "about": "These values are gathered from the members' own records, and the series may have further members that aren't given here. A pair of members is compared in the methods that have both. The methods disagree on it if two put it in opposite orders, each by more than any stated margin, and it's otherwise too close to tell if one is within that margin. Signs are counted likewise. A percentage is null where the mean size is within the margin. Agreement between methods doesn't show that they're right.", "quantities": [{"quantity": "the reaction's enthalpy at 298 K, in kJ/mol", "methods_and_checks": ["Single points, in Gaussian bases, on PBE0-D3(BJ) structures, with shared vibrational and spin–orbit terms. CCSD(T) is in a triple-zeta basis, with MP2's correction to quadruple zeta. A member may never have been made. The check that follows covers only the members that are marked as within it. On 30 measured exchange enthalpies (nearly all the mean, per ligand, of replacing all of a centre's halides, methyls or hydrides with HF or water), ωB97M-V is off by a mean of 5 kJ/mol (11%), and passes the marks that were set beforehand."], "members": [{"member": "HF, which leaves F on the centre and gives H–H", "ωB97M-V": -233.6, "PBE0-D3(BJ)": -232.2, "r²SCAN-D4": -251.4, "ωB97M(2)": -244.0, "CCSD(T)": -236.0}, {"member": "NH3, which leaves NH2 on the centre and gives H–H", "ωB97M-V": -126.6, "PBE0-D3(BJ)": -130.0, "r²SCAN-D4": -142.6, "ωB97M(2)": -139.0, "CCSD(T)": -139.4}, {"member": "H2O, which leaves OH on the centre and gives H–H", "ωB97M-V": -193.3, "PBE0-D3(BJ)": -192.9, "r²SCAN-D4": -208.5, "ωB97M(2)": -206.9, "CCSD(T)": -203.9}, {"member": "H2S, which leaves SH on the centre and gives H–H", "ωB97M-V": -131.2, "PBE0-D3(BJ)": -141.0, "r²SCAN-D4": -153.7, "ωB97M(2)": -147.6, "CCSD(T)": -146.0}], "agreement": {"margin": 4.0, "all methods": {"on_each_member's_sign": {"agree": 4, "disagree": 0}, "on_each_pair's_order": {"agree": 6, "disagree": 0}}, "PBE0-D3(BJ) against ωB97M-V": {"on_each_member's_sign": {"agree": 4, "disagree": 0}, "on_each_pair's_order": {"agree": 6, "disagree": 0}, "mean_difference": -2.85, "mean_absolute_difference_as_percent_of_the_mean_size": 2.2, "mean_absolute_difference_in_changes_between_members_as_percent_of_their_mean_size": 9.8}, "r²SCAN-D4 against ωB97M-V": {"on_each_member's_sign": {"agree": 4, "disagree": 0}, "on_each_pair's_order": {"agree": 6, "disagree": 0}, "mean_difference": -17.9, "mean_absolute_difference_as_percent_of_the_mean_size": 10.4, "mean_absolute_difference_in_changes_between_members_as_percent_of_their_mean_size": 6.2}, "ωB97M(2) against ωB97M-V": {"on_each_member's_sign": {"agree": 4, "disagree": 0}, "on_each_pair's_order": {"agree": 6, "disagree": 0}, "mean_difference": -13.2, "mean_absolute_difference_as_percent_of_the_mean_size": 7.7, "mean_absolute_difference_in_changes_between_members_as_percent_of_their_mean_size": 5.0}, "CCSD(T) against ωB97M-V": {"on_each_member's_sign": {"agree": 4, "disagree": 0}, "on_each_pair's_order": {"agree": 6, "disagree": 0}, "mean_difference": -10.2, "mean_absolute_difference_as_percent_of_the_mean_size": 5.9, "mean_absolute_difference_in_changes_between_members_as_percent_of_their_mean_size": 10.3}}}, {"quantity": "the saddle point's enthalpy over the separate reactants at 298 K, in kJ/mol", "methods_and_checks": ["Single points, in Gaussian bases, on PBE0-D3(BJ) structures, with shared vibrational and spin–orbit terms. CCSD(T) is in a triple-zeta basis, with MP2's correction to quadruple zeta. A member may never have been made. The check that follows covers only the members that are marked as within it. A check on 9 measured activation energies (of β-hydride elimination from alkyls of B, Al and Ga, and of the decay of SiH4, Si2H6 and GeH4) missed its marks, as only 5 gave a saddle in PBE0. With ωB97M-V added for such saddles, 9 of the same cases give one, and ωB97M-V is off by a mean of 10 kJ/mol (6.3%), and most on Si2H6, whose saddle lies under its products. Its changes between like molecules are 83% off, and too few are clear for a verdict. Any complex of the two reactants isn't calculated here. Where a Lewis acid meets a base such as NH3 or H2O, the barrier from their complex can be higher by 100 kJ/mol or more."], "members": [{"member": "NH3, which leaves NH2 on the centre and gives H–H", "note": "The saddle lies below the separate reactants, which first bind to each other.", "ωB97M-V": -24.5, "PBE0-D3(BJ)": -45.4, "r²SCAN-D4": -51.8, "ωB97M(2)": -37.0, "CCSD(T)": -40.6}, {"member": "H2O, which leaves OH on the centre and gives H–H", "note": "The saddle lies below the separate reactants, which first bind to each other.", "ωB97M-V": -50.0, "PBE0-D3(BJ)": -64.3, "r²SCAN-D4": -74.0, "ωB97M(2)": -59.5, "CCSD(T)": -60.2}, {"member": "H2S, which leaves SH on the centre and gives H–H", "note": "PBE0-D3(BJ) gave no saddle here that could be followed down to both sides, so for this barrier the structures and vibrations of the saddle and the reactants are ωB97M-V's. The saddle lies below the separate reactants, which first bind to each other. ", "ωB97M-V": -24.7, "PBE0-D3(BJ)": -45.8, "r²SCAN-D4": -50.1, "ωB97M(2)": -35.1, "CCSD(T)": -36.1}], "agreement": {"margin": 4.0, "all methods": {"on_each_member's_sign": {"agree": 3, "disagree": 0}, "on_each_pair's_order": {"agree": 2, "disagree": 0, "too_close_to_tell": 1}}, "PBE0-D3(BJ) against ωB97M-V": {"on_each_member's_sign": {"agree": 3, "disagree": 0}, "on_each_pair's_order": {"agree": 2, "disagree": 0, "too_close_to_tell": 1}, "mean_difference": -18.8, "mean_absolute_difference_as_percent_of_the_mean_size": 56.8, "mean_absolute_difference_in_changes_between_members_as_percent_of_their_mean_size": 26.7}, "r²SCAN-D4 against ωB97M-V": {"on_each_member's_sign": {"agree": 3, "disagree": 0}, "on_each_pair's_order": {"agree": 2, "disagree": 0, "too_close_to_tell": 1}, "mean_difference": -25.6, "mean_absolute_difference_as_percent_of_the_mean_size": 77.3, "mean_absolute_difference_in_changes_between_members_as_percent_of_their_mean_size": 12.9}, "ωB97M(2) against ωB97M-V": {"on_each_member's_sign": {"agree": 3, "disagree": 0}, "on_each_pair's_order": {"agree": 2, "disagree": 0, "too_close_to_tell": 1}, "mean_difference": -10.8, "mean_absolute_difference_as_percent_of_the_mean_size": 32.7, "mean_absolute_difference_in_changes_between_members_as_percent_of_their_mean_size": 11.8}, "CCSD(T) against ωB97M-V": {"on_each_member's_sign": {"agree": 3, "disagree": 0}, "on_each_pair's_order": {"agree": 2, "disagree": 0, "too_close_to_tell": 1}, "mean_difference": -12.6, "mean_absolute_difference_as_percent_of_the_mean_size": 38.0, "mean_absolute_difference_in_changes_between_members_as_percent_of_their_mean_size": 23.1}}}]}